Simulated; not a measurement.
{"formula": "CaCuSbSe3", "space_group": "P2_1/m", "property": "Mössbauer parameters", "of": {"nucleus": "121Sb"}, "method": {"name": "r²SCAN", "program": "dft", "known_error": "In our tests its isomer shifts missed 16 measured ones by 0.5 mm/s on average, and its quadrupole couplings missed 83 measured ones of various elements, three of them Sb's, by 10% in the median."}, "notes": ["The parameters are for atoms at rest. Velocities are for the γ ray of 37.13 keV. The coupling is eQVzz, for the ground level's tabulated quadrupole moment Q of −543 mb (Stone, IAEA, INDC(NDS)-0833, 2021).", "The isomer shift is against InSb, from the density at the nucleus by a straight line that is fitted to the measured shifts of 16 sites. In our tests that line put InSb itself at +0.47 mm/s, and not at zero. How well it ranks similar crystals hasn't been tested.", "Spin–orbit coupling is left out, which can move the gradients at and beside Sb. In our tests it moved some heavy elements' by next to nothing, and Bi's in Bi₂Se₃ by over half.", "The remaining notes are on the crystal's structure and ground state.", "r²SCAN puts Cu's and Ag's filled d levels too high, so such a compound's gap is typically 0.6 to 1.1 eV too narrow, and can close.", "With spin–orbit coupling a gap in r²SCAN is usually too narrow, so it needn't be nearer the real one than the gap without."], "values": {"sites": {"Sb": {"isomer_shift_mm_per_s": -8.34, "quadrupole_coupling_mm_per_s": 2.87, "Vzz_1e21_V_per_m2": -6.55, "asymmetry": 0.35, "Vzz_axis": "towards a neighbouring Se"}}}, "structure": {"cell": {"a": 8.451, "b": 4.002, "c": 8.804, "beta": 101.53}, "sites": [["Ca", "2e", 0.1745, 0.25, 0.2443], ["Cu", "2e", 0.073, 0.25, 0.5743], ["Sb", "2e", 0.6667, 0.25, 0.1598], ["Se", "2e", 0.1022, 0.25, 0.8702], ["Se", "2e", 0.5811, 0.25, 0.8341], ["Se", "2e", 0.7755, 0.25, 0.495]], "relaxed_in": "r²SCAN", "starting_structure": "a calculated one from the Alexandria database"}, "ground_state": {"method": "r²SCAN", "program": "dft", "energy_above_hull_meV_per_atom": 84, "magnetic_order": "none"}, "notes_on_the_results": {"notes": ["By Löwdin's projections, Sb's valence shell holds 1.95 s and 2.36 p electrons, of which the p orbital along the axis of Vzz holds 0.82 electrons, and the two across it 0.77 each on average. These counts move charge from anions to cations, so they compare only between sites with like neighbours, and to about 0.03 electron. In our tests an imbalance of under 0.2 electron followed the gradient poorly. In a few test crystals an s electron was worth about −19 mm/s of shift, and a p electron +1."]}, "run_times": {"this_property": ["r²SCAN single point with electric field gradients (12 atoms, 150 k-points): 37 s on 4 vCPUs (AMD EPYC).", "r²SCAN single point (12 atoms, 150 k-points): 43 s on 4 vCPUs (AMD EPYC).", "Together these used 5.3 vCPU-minutes."]}}